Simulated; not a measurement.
{"formula": "La2AgAl3", "space_group": "Fmmm", "property": "Bader charges", "method": {"name": "r²SCAN, with Bader's analysis of the density", "program": "our DFT code", "known_error": "In our tests on over 100 crystals, our DFT code's and VASP's mean charges of an element differed by 0.01 e in the median, and by about 0.3 e at most, in perchlorates, where our DFT code's match a calculation with all the electrons."}, "notes": ["Sites are numbered by element in the order of the structure's list, and are given only where an element's atoms differ by 0.05 e or more.", "A Bader charge is not an oxidation state: in a salt it's usually smaller, and in an alloy it also counts how the atoms share the space.", "Our own script averages the atoms' charges, and gives any maximum of the density on a bond between two like atoms of a non-metal or metalloid to those atoms.", "Electrons between the atoms, as in an electride, count as an atom's unless the density has a maximum there."], "caution": "The crystal's structure or ground state is in some doubt; see the notes after the results.", "values": {"mean_charges_e": {"La": 1.39, "Ag": -1.3, "Al": -0.49}, "charges_of_unlike_sites_e": {"La1": 1.43, "La2": 1.36}, "mean_basin_volumes_Å3": {"La": 24.3, "Ag": 28.6, "Al": 24.5}}, "structure": {"cell": {"a": 8.094, "b": 9.276, "c": 16.066}, "sites": [["La", "8f", 0.25, 0.25, 0.25], ["La", "8g", 0.2403, 0, 0], ["Ag", "8i", 0, 0, 0.1682], ["Al", "8i", 0, 0, 0.336], ["Al", "16m", 0, 0.2449, 0.417]], "relaxed_in": "r²SCAN", "starting_structure": "a calculated one from the Alexandria database"}, "ground_state": {"method": "r²SCAN", "program": "our DFT code", "energy_above_hull_meV_per_atom": 42, "magnetic_order": "none"}, "notes_on_the_results": {"notes": ["The remaining notes are on the crystal's structure and ground state.", "Another structure of this formula, one built by analogy with a form of Sr₂AgAl₃, in space group Cm, lies 29 meV per atom below the crystal."]}, "run_times": {"this_property": ["Our DFT code, r²SCAN single point with Bader charges (12 atoms, 288 k-points): 23 s on 16 vCPUs (Intel Xeon)."]}}